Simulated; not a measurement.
{"formula": "K3NdAc2Se6", "space_group": "C2/m", "property": "effective masses", "method": {"name": "r²SCAN+rVV10 without spin–orbit coupling or phonons, as the bare bands' conductivity masses, averaged over each edge's carriers at 300 K", "program": "Our DFT code and BoltzTraP2 26.3.1", "known_error": "We have no test with 4f electrons in the core, and in our tests against HSE06 with spin–orbit coupling, r²SCAN's mean masses were 8% off for the electrons of 12 semiconductors and 13% off for the holes of nine, which were mostly too light."}, "notes": ["A carrier's mass is the harmonic mean over directions.", "The distance to the next band is the least at one k-point, among the states within 0.1 eV of the edge.", "Spin–orbit coupling on its heavy atoms can change the masses markedly.", "Real 4f levels, which are left out, can lie within the gap, and then take the place of a band edge.", "Coordinates of k are in the reciprocal axes of the conventional cell.", "The remaining notes are on the crystal's structure and ground state.", "Nd is calculated as trivalent, with its 4f electrons held in the core, so their moment and levels are left out. Its PAW file is pslibrary's, regenerated with an added f projector that was set by agreement with VASP.", "The gap in r²SCAN+rVV10 is usually too narrow, but the 4f levels that are left out, above all Pr's and Tb's, can really lie inside a wide gap, and make the real one narrower still.", "With spin–orbit coupling a gap in r²SCAN+rVV10 is usually too narrow, so it needn't be nearer the real one than the gap without.", "The ground state's values with spin–orbit coupling are our DFT code's without it, plus the changes that VASP finds in r²SCAN, since our DFT code can't add it with our PAW files that hold 4f electrons in the core."], "caution": "The crystal's structure or ground state is in some doubt; see the notes after the results.", "structure": {"cell": {"a": 19.898, "b": 4.471, "c": 9.175, "beta": 105.24}, "sites": [["K", "2a", 0, 0, 0], ["K", "4i", 0.3331, 0, 0.6661], ["Nd", "2c", 0, 0, 0.5], ["Ac", "4i", 0.3353, 0, 0.1703], ["Se", "4i", 0.1557, 0, 0.5916], ["Se", "4i", 0.1725, 0, 0.0693], ["Se", "4i", 0.4962, 0, 0.2777]], "relaxed_in": "r²SCAN+rVV10", "starting_structure": "a calculated one from the Alexandria database"}, "values": {"electron_mass_mₑ": 0.57, "electron_masses_by_direction_mₑ": {"along b": 0.46, "at 14° from the normal to the ab plane": 0.58, "at 14° from a": 0.74}, "electron_density_of_states_mass_mₑ": 1.1, "effective_density_of_conduction_states_at_300_K_per_cm3": 3e+19, "conduction_bottom_at": "zone-boundary point k = (1, 0, 0)", "distance_to_the_next_conduction_band_eV": 0.35, "hole_mass_mₑ": 1.5, "hole_masses_by_direction_mₑ": {"at 23° from [101]": 1.1, "along b": 1.2, "at 18° from [10−1]": 2.9}, "hole_density_of_states_mass_mₑ": 1.9, "effective_density_of_valence_states_at_300_K_per_cm3": 6.6e+19, "valence_top_at": "Γ", "distance_to_the_next_valence_band_eV": 0.0}, "ground_state": {"method": "r²SCAN+rVV10", "program": "our DFT code", "energy_above_hull_meV_per_atom": 7, "magnetic_order_without_4f_moments": "none"}, "notes_on_the_results": {"notes": ["The remaining notes are on the crystal's structure and ground state.", "The ground state's band edges weren't searched for again with spin–orbit coupling, so its gap with that may be too wide."]}, "run_times": {"this_property": ["Our DFT code, r²SCAN+rVV10 single point with band energies, 6 runs (12 atoms, 24 k-points): from 11 s (bands at 40 k-points) to 1.9 min (bands at 320 k-points) on 16 vCPUs, summing to 6.3 min.", "BoltzTraP2, band interpolation and Boltzmann transport (12 atoms, 9 bands, 614 irreducible k-points): 32 s on 4 vCPUs (AMD EPYC).", "Together these used 1.7 vCPU-hours."]}}